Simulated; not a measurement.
{"formula": "InGaAsP", "space_group": "R3m", "property": "infrared spectrum", "method": {"name": "r²SCAN+rVV10, from the harmonic vibrations at Γ and the Born charges, with the response to a field in r²SCAN", "program": "dft", "known_error": "In our tests of r²SCAN on 200 measured infrared and Raman lines of 41 crystals, half of the frequencies were within 1.6% and nine in ten within 7%, soft ones worst, but no intensity was compared with a measurement."}, "notes": ["By symmetry, the optical modes are 3A1 + 3E, seen in both Raman and infrared spectra.", "Only a few kinds of bond are examined in naming a mode's motion, so it may also stretch others.", "The lines are at their harmonic, transverse frequencies. Stability away from Γ wasn't calculated. Intensities are areas, averaged over directions and for a mole of the formula as it's written. A relative one has the largest as 100. Brackets give the direction of the field that is absorbed. Only the main shares of the kinetic energy are given."], "caution": "The crystal's structure or ground state is in some doubt; see the notes after the results.", "structure": {"cell": {"a": 4.065, "c": 20.116}, "sites": [["In", "3a", 0, 0, 0], ["Ga", "3a", 0, 0, 0.4948], ["As", "3a", 0, 0, 0.6158], ["P", "3a", 0, 0, 0.1266]], "relaxed_in": "r²SCAN+rVV10", "starting_structure": "a calculated one from the Alexandria database"}, "values": {"infrared_active_lines": 6, "strongest_line_cm-1": 302, "its_intensity_km_per_mol": 600, "total_intensity_km_per_mol": 1183, "highest_polar_longitudinal_frequency_cm-1": 342, "lines": [{"frequency_cm-1": 57, "symmetry": "E (⊥ c)", "relative_intensity": 0, "raman_active": true, "kinetic_energy": "Ga 47%, In 23%, P 18%"}, {"frequency_cm-1": 190, "symmetry": "A1 (∥ c)", "relative_intensity": 2, "raman_active": true, "kinetic_energy": "In 53%, Ga 32%, As 15%"}, {"frequency_cm-1": 237, "symmetry": "E (⊥ c)", "relative_intensity": 37, "raman_active": true, "kinetic_energy": "As 63%, In 37%"}, {"frequency_cm-1": 253, "symmetry": "A1 (∥ c)", "relative_intensity": 23, "raman_active": true, "kinetic_energy": "As 58%, Ga 40%", "motion": "stretches Ga–As"}, {"frequency_cm-1": 302, "symmetry": "E (⊥ c)", "relative_intensity": 100, "raman_active": true, "kinetic_energy": "P 71%, Ga 29%", "motion": "stretches Ga–P"}, {"frequency_cm-1": 325, "symmetry": "A1 (∥ c)", "relative_intensity": 35, "raman_active": true, "kinetic_energy": "P 88%"}]}, "ground_state": {"method": "r²SCAN+rVV10", "program": "dft", "energy_above_hull_meV_per_atom": 88, "magnetic_order": "none"}, "notes_on_the_results": {"notes": ["The Born charges, as means over directions and each element's atoms, are 2.41 for In, 2.39 for Ga, −2.32 for As and −2.48 for P.", "The remaining notes are on the crystal's structure and ground state.", "In r²SCAN+rVV10, a gap as narrow as this crystal's is often half the real one, or less."]}, "run_times": {"this_property": ["r²SCAN+rVV10 finite-difference Γ-point phonons with their ground state (4 atoms, 500 k-points): 19 s on 16 vCPUs (AMD EPYC).", "r²SCAN DFPT permittivity and Born charges with their ground state (4 atoms, 500 k-points, further k-points of its own for the field's response): 92 s on 16 vCPUs (Intel Xeon).", "Together these used 30 vCPU-minutes."]}}